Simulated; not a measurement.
{"formula": "Nb4Mo3Ru", "space_group": "Pmmm", "property": "surface energy and work function", "of": {"face": "(0 1 0)", "terminations": ["Nb2Mo2, with Nb2MoRu at 2.27 Å beneath it as cut", "Nb2MoRu, with Nb2Mo2 at 2.27 Å beneath it as cut"]}, "method": {"name": "r²SCAN on a slab", "program": "dft", "known_error": "In our r²SCAN tests, work functions were 0.2 eV too low on average and up to 0.7 (37 faces of 16 crystals), and five elements' mean surface energies within 21% of measurement; compounds' are untested."}, "notes": ["The surface stress is rough: in our test on one face of a metal, it went from 0.8 to 1.9 N/m with the mesh and the thickness.", "The slab's two sides differ, so its energy and stress are their means, and any pair of numbers is in the order of the terminations.", "The slab is bare and stoichiometric. A learned potential (PET-OMat) chose its cut and starting positions, from which r²SCAN relaxed it, with its middle held. A reconstruction may have been missed, and no other thickness was tried."], "structure": {"cell": {"a": 3.199, "b": 4.533, "c": 9.083}, "sites": [["Nb", "1a", 0, 0, 0], ["Nb", "1c", 0, 0, 0.5], ["Nb", "2r", 0, 0.5, 0.2515], ["Mo", "1f", 0.5, 0.5, 0], ["Mo", "2s", 0.5, 0, 0.2542], ["Ru", "1h", 0.5, 0.5, 0.5]], "relaxed_in": "r²SCAN", "starting_structure": "a calculated one from the Alexandria database", "slab": {"atoms": 24, "thickness_A": 13.6, "surface_cell": {"a": 3.2, "b": 9.08, "gamma": 90.0}}}, "values": {"mean_surface_energy_J_per_m2": 2.75, "work_function_eV": [4.52, 4.36], "mean_tensile_surface_stress_averaged_over_directions_N_per_m": 3.1, "outer_atoms_move_out_from_slab_middle_A": [{"Nb": -0.06, "Mo": -0.07}, {"Nb": -0.07, "Mo": -0.03, "Ru": -0.21}]}, "ground_state": {"method": "r²SCAN", "program": "dft", "energy_above_hull_meV_per_atom": 3, "magnetic_order": "none"}, "notes_on_the_results": {"notes": ["The cut breaks 20.7 Nb–Mo (2.77 Å), 13.8 Nb–Nb (3.20 to 3.22 Å), 6.9 Mo–Mo (3.24 Å), 6.9 Mo–Ru (3.18 Å) and 6.9 Nb–Ru (2.77 Å) bonds per nm², for the two new faces together."]}, "run_times": {"this_property": ["The learned potential PET-OMat, first guess at the structure, which DFT may not use (8 atoms): 9 s on 4 vCPUs (AMD EPYC).", "The learned potential PET-OMat, screening and relaxations of candidate slabs, 3 runs (at most 112 atoms): from 21 s (1 face) to 2.0 min (12 faces) on 16 vCPUs, summing to 2.9 min.", "r²SCAN relaxation in a fixed cell, 5 runs (cell with vacuum): from 30 s (16 atoms, 96 k-points, 4 steps) to 4.9 min (48 atoms, 24 k-points, 5 steps) on 16 vCPUs (Intel Xeon), summing to 11 min.", "r²SCAN single point, 10 runs: from 15 s (8 atoms, 1,530 k-points) to 2.7 min (48 atoms, 54 k-points, cell with vacuum) on 16 vCPUs, summing to 10 min.", "Together these used 6.5 vCPU-hours.", "These runs were for 5 cuts of its faces together."]}}